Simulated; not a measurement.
{"fragment": "SiH3N(C(CH3)(NCH3))(CH3)", "formula": "SiC4H12N2", "face": "Ir(111)", "about": "Part of a network of reactions for the thermal atomic layer deposition of Ir on itself. The slab was cut from the crystal at rev-vdW-DF2's lattice (a = 3.859 Å), and is 11.1 Å thick, with its lowest 67% of atoms held. In rev-vdW-DF2's tests of this slab with Cl, CO and an adatom, a finer k-mesh than the energies' moved an energy of adsorption by up to 0.02 eV (1.0%), a wider cell (where the site was the same) by 0.05 eV (2.3%), and more held layers by 0.06 eV (2.9%), where the percentages are of those energies' mean size.", "method": "Plane-wave PAW DFT. rev-vdW-DF2 made the structures and vibrations, from starts that learned potentials proposed, and r²SCAN+rVV10, optB88-vdW and RPBE are single points on those structures. optB88-vdW is close kin to rev-vdW-DF2, so their agreement shows little, and RPBE has no dispersion, so it binds large fragments too weakly. A star marks what is adsorbed. Each fragment is alone in its cell on a clean face, where a film that grows is crowded and rough. Energies are electronic, with no zero-point energy unless they say so. The slab is Ir96, with its lowest 64 atoms held, in a cell of 1.03 nm² by 32.5 Å, with a dipole correction. Its k-mesh is 2×2 shifted for structures and 3×3 shifted for energies, which are extrapolated from a Gaussian smearing of 0.2 eV. Each energy had a search for lower electronic states. rev-vdW-DF2's also tested for a magnet, and the other methods have spin only where it found one. Free molecules and solids were relaxed in rev-vdW-DF2 too, in cells and meshes of their own, and each method has one cutoff for them and the slab. Atoms count as bonded within 1.22 times the sum of their covalent radii plus 0.1 Å, and hollows of different stacking aren't told apart. Wavenumbers are with the slab held still, so by the reduced mass the stretch of a bond to one of its atoms is too low, by up to about half where that atom is much the lighter.", "search": "The learned potential PET-MAD relaxed 112 starts, which were made by bringing the free molecule down onto the face, so a form that lies behind a barrier isn't among them. It then tried 96 changes to the lowest. Another learned potential relaxed 144 more starts. DFT relaxed 5 of the proposed structures.", "known_errors": ["Against 9 binding energies of H, O and small molecules on Ru, Rh and Ir, derived from measurements, the mean absolute error was 0.33 eV (29% of the mean size) in rev-vdW-DF2, 0.49 (43%) in r²SCAN+rVV10, 0.33 (29%) in optB88-vdW and 0.29 (25%) in RPBE. In rev-vdW-DF2, all of them were too strong. RPBE's error is mostly that of NH₃ and two alkanes, which it binds too weakly or not at all. In rev-vdW-DF2, 7 differences between them of over 0.2 eV (0.61 on average) were 25% off, and 100% had the right sign. So rev-vdW-DF2 missed our pass mark (0.2 eV and 25%, with differences under 50% off and 85% right in sign). Trends between faces are barely tested. No measured case had a halogen, a precursor or a large ligand, or was on Mo or a compound.", "A random 75 early fragments were searched again, about three times as hard and from another seed. In rev-vdW-DF2 that found a state over 0.1 eV lower (3% of a mean formation energy) in 6 of them, by at most 0.8 eV. The larger ones among them had had about 50 to 65 starts on PET-MAD, where later ones have 112."], "first_starts_that_became_something_else_on_PET-MAD": {"SiHN(C(CH3)(NCH3))(CH3)* + 2 H*": 51, "[CH3][N]1[SiH]2[N]([CH3])[C]12[CH3]* + 2 H*": 36, "[CH3][N]1[Si]2[N]([CH3])[C]12[CH3]* + 3 H*": 16, "SiN(C(CH3)(NCH3))(CH3)* + 3 H*": 4, "others": 4}, "outcome": "No minimum was found in which it stays whole. In rev-vdW-DF2 the lowest of its starts relaxed to [CH3][N]1[SiH]2[N]([CH3])[C]12[CH3]* + 2 H*.", "run_times": ["a search for a fragment's poses with the learned potential PET-MAD (115 atoms): 2,936 s on 16 vCPUs (Intel Xeon).", "relaxations with a learned potential, and not DFT (115 atoms): 49 s on one shared H100.", "rev-vdW-DF2 relaxation of a slab, 6 runs (96 to 115 atoms): 58 to 2,727 s each on 16 vCPUs (AMD EPYC, Intel Xeon).", "rev-vdW-DF2 single point on a slab, with a search for lower electronic states, 2 runs (96 atoms): 35 to 544 s each on 16 vCPUs (AMD EPYC).", "r²SCAN+rVV10 single point on a slab, with a search for lower electronic states (96 atoms): 256 s on 16 vCPUs (AMD EPYC).", "optB88-vdW single point on a slab, with a search for lower electronic states (96 atoms): 82 s on 16 vCPUs (AMD EPYC).", "RPBE single point on a slab, with a search for lower electronic states (96 atoms): 69 s on 16 vCPUs (AMD EPYC)."]}